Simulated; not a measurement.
{"formula": "Mg14ZnIn", "space_group": "P4/mmm", "property": "Bader charges", "method": {"name": "r²SCAN, with Bader's analysis of the density", "program": "our DFT code", "known_error": "In our tests on over 100 crystals, our DFT code's and VASP's mean charges of an element differed by 0.01 e in the median, and by about 0.3 e at most, in perchlorates, where our DFT code's match a calculation with all the electrons."}, "notes": ["Sites are numbered by element in the order of the structure's list, and are given only where an element's atoms differ by 0.05 e or more.", "A Bader charge is not an oxidation state: in a salt it's usually smaller, and in an alloy it also counts how the atoms share the space.", "Our own script averages the atoms' charges, and gives any maximum of the density on a bond between two like atoms of a non-metal or metalloid to those atoms.", "Electrons between the atoms, as in an electride, count as an atom's unless the density has a maximum there."], "structure": {"cell": {"a": 6.293, "c": 8.851}, "sites": [["Mg", "1a", 0, 0, 0], ["Mg", "1c", 0.5, 0.5, 0], ["Mg", "2e", 0, 0.5, 0.5], ["Mg", "2f", 0, 0.5, 0], ["Mg", "8r", 0.246, 0.246, 0.2584], ["Zn", "1b", 0, 0, 0.5], ["In", "1d", 0.5, 0.5, 0.5]], "relaxed_in": "r²SCAN", "starting_structure": "a calculated one from the Alexandria database"}, "values": {"mean_charges_e": {"Mg": 0.47, "Zn": -3.05, "In": -3.48}, "charges_of_unlike_sites_e": {"Mg1": -0.14, "Mg2": -0.27, "Mg3": 0.88, "Mg4": 0.35, "Mg5": 0.56}, "mean_basin_volumes_Å3": {"Mg": 17.7, "Zn": 47.4, "In": 55.9}}, "ground_state": {"method": "r²SCAN", "program": "our DFT code", "energy_above_hull_meV_per_atom": 29, "magnetic_order": "none"}, "run_times": {"this_property": ["Our DFT code, r²SCAN single point with Bader charges (16 atoms, 640 k-points): 29 s on 16 vCPUs (Intel Xeon)."]}}